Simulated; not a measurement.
{"formula": "K3CdNp2O9", "space_group": "P3m1", "property": "magnetic ordering temperature, exchange couplings and magnons", "method": {"name": "r²SCAN+U (U = 1 eV on Np) fit to collinear orders' energies, with a classical Monte Carlo", "program": "The DFT code and UppASD 6.0.2", "known_error": "Our tests had too few crystals with such spins to give its error."}, "notes": ["These values belong to the calculated collinear order, which may well not be the real one, and another order would have others.", "The couplings are from the energies of collinear orders, with the relaxed crystal held. 10 runs were made, in cells of up to 60 atoms. The k-meshes have 12 to 24 points.", "The Curie–Weiss temperature is much rougher than an ordering temperature, and can have the wrong sign where couplings compete.", "With the same couplings, quantum spins S would have mean-field and Curie–Weiss temperatures (S + 1)/S times as large as these classical ones.", "With a U the couplings and magnons may still be too strong. Classical spins order too low, which can hide that in the temperature.", "An element's sites are numbered as they come in the structure.", "The remaining notes are on the crystal's structure and ground state.", "The ground state's moments on neptunium are the spins alone, without the orbital moments that spin–orbit coupling brings. The real moments on neptunium, and their order, may be quite different, or they may vanish.", "With spin–orbit coupling a gap in r²SCAN+U is usually too narrow, so it needn't be nearer the real one than the gap without.", "r²SCAN+U can choose the wrong magnetic order, or give one to a crystal that really has none.", "With a U, an order of the f orbitals can distort a crystal far more than it really does."], "caution": "Some of these results are doubtful; see the notes after them.", "values": {"neel_temperature_K": null}, "structure": {"cell": {"a": 5.994, "c": 7.382}, "sites": [["K", "1a", 0, 0, 0], ["K", "1b", "1/3", "2/3", 0.339], ["K", "1c", "2/3", "1/3", 0.6457], ["Cd", "1a", 0, 0, 0.4917], ["Np", "1b", "1/3", "2/3", 0.8279], ["Np", "1c", "2/3", "1/3", 0.1632], ["O", "3d", 0.1782, 0.8218, 0.6773], ["O", "3d", 0.4965, 0.5035, 0.9905], ["O", "3d", 0.8236, 0.1764, 0.3134]], "relaxed_in": "r²SCAN+U (U = 1 eV on Np)", "starting_structure": "a calculated one from the Alexandria database"}, "ground_state": {"method": "r²SCAN+U", "program": "dft", "energy_above_hull_meV_per_atom": 60, "magnetic_order": "antiferromagnetic"}, "notes_on_the_results": {"notes": ["Because of the f moments of Np, none of the figures below is given as a value.", "They are fitted to E = −Σ J e·e over pairs of unit vectors, so a positive J favours parallel spins. There are 3 couplings, out to 7.4 Å, which take in those of longer bonds. Of the couplings, 1 is too small to tell from none, and taken as none. The fit misses the energies by 0.06 meV per spin, where those energies span 1.4 meV per spin. So large a misfit could hide weak couplings that matter, so the results are rough. The spins are Np2 1.0 μB, by the orders' net moments. Spin–orbit coupling is left out, and the functional describes the f moments of Np badly, so what follows may be far from the truth.", "The chief couplings in meV, each with the first atom's number of such neighbours and how their spins lie: Np2–Np2 −0.33 (4 at 5.99 Å, opposed), −0.31 (2 at 5.99 Å, parallel).", "All of one atom's couplings add up to: Np2 +0.70 meV. In such a sum each counts as positive where it favours this order. In the model, parallel spins lie 1.3 meV per spin above this order, with the structure held.", "Cooled in UppASD, the model ends in a spiral or canted state, 0.14 meV per spin below this order. That gain is 28.3% of the cooled state's energy. In that state the Np2–Np2 pairs at 5.99 Å that are parallel in this order have a mean cosine of −0.50, and the Np2–Np2 pairs at 5.99 Å that are opposed in this order have a mean cosine of −0.50.", "In a classical Monte Carlo (UppASD) the cooled state orders at 1.2 K, against 3.8 K in mean field. That state isn't the collinear order that was calculated. In one direction its order has next to no stiffness, since its layers or chains are hardly coupled or since couplings cancel, and a lone layer or chain of such spins never quite orders. So the Monte Carlo's figure is only an estimate: the temperature at which the order spreads across the finite sample that was simulated, or across one of its layers. Whether and where the real crystal orders would depend on its anisotropy and on quantum fluctuations, which are left out. The Curie–Weiss temperature is −7.6 K for these classical spins.", "The remaining notes are on the crystal's structure and ground state.", "The crystal's relaxation began in space group P-3m1 with 15 atoms in the primitive cell, and didn't keep that symmetry.", "The ground state's band edges weren't searched for again with spin–orbit coupling, so its gap with that may be too wide."]}, "run_times": {"this_property": ["r²SCAN+U single point, 10 runs (spin-polarised): from 49 s (30 atoms, 24 k-points) to 3.4 min (60 atoms, 12 k-points) on 16 vCPUs (Intel Xeon), summing to 22 min.", "UppASD, classical Heisenberg Monte Carlo temperature scan with the model's ground state (2 spins and 6 couplings per cell, supercells of some thousands of spins): 50 s on 16 vCPUs (Intel Xeon).", "Together these used 6.2 vCPU-hours."]}}